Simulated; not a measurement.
{"formula": "Sr(H2SO4)(HSO4)2", "space_group": "P-1", "property": "Bader charges", "method": {"name": "r²SCAN+rVV10, with Bader's analysis of the density", "program": "our DFT code", "known_error": "In our tests on over 100 crystals, our DFT code's and VASP's mean charges of an element differed by 0.01 e in the median, and by about 0.3 e at most, in perchlorates, where our DFT code's match a calculation with all the electrons."}, "notes": ["Sites are numbered by element in the order of the structure's list, and are given only where an element's atoms differ by 0.05 e or more.", "A Bader charge is not an oxidation state: in a salt it's usually smaller, and in an alloy it also counts how the atoms share the space.", "Our own script averages the atoms' charges, and gives any maximum of the density on a bond between two like atoms of a non-metal or metalloid to those atoms.", "The remaining notes are on the crystal's structure and ground state.", "The gap in r²SCAN+rVV10 is typically 20 to 30% too narrow, by our tests."], "structure": {"cell": {"a": 5.993, "b": 8.373, "c": 9.951, "alpha": 81.84, "beta": 83.31, "gamma": 70.78}, "sites": [["Sr", "2i", 0.0015, 0.2613, 0.4431], ["H", "2i", 0.011, 0.9782, 0.8695], ["H", "2i", 0.2525, 0.5859, 0.122], ["H", "2i", 0.4449, 0.2195, 0.6653], ["H", "2i", 0.4994, 0.1539, 0.0773], ["S", "2i", 0.1241, 0.2227, 0.0595], ["S", "2i", 0.3412, 0.99, 0.6812], ["S", "2i", 0.3839, 0.5417, 0.3191], ["O", "2i", 0.0127, 0.7141, 0.057], ["O", "2i", 0.0436, 0.3142, 0.177], ["O", "2i", 0.151, 0.0318, 0.1018], ["O", "2i", 0.1609, 0.9704, 0.6034], ["O", "2i", 0.1797, 0.4975, 0.3903], ["O", "2i", 0.2892, 0.9496, 0.828], ["O", "2i", 0.2995, 0.1854, 0.6524], ["O", "2i", 0.3413, 0.7233, 0.3315], ["O", "2i", 0.3793, 0.2118, 0.0082], ["O", "2i", 0.3987, 0.5157, 0.167], ["O", "2i", 0.3906, 0.5683, 0.6363], ["O", "2i", 0.4166, 0.0994, 0.3609]], "relaxed_in": "r²SCAN+rVV10", "starting_structure": "a calculated one from the Materials Project"}, "values": {"mean_charges_e": {"Sr": 1.74, "H": 0.68, "S": 4.07, "O": -1.39}, "charges_of_unlike_sites_e": {"O1": -1.4, "O2": -1.4, "O3": -1.32, "O4": -1.44, "O5": -1.44, "O6": -1.4, "O7": -1.35, "O8": -1.4, "O9": -1.33, "O10": -1.32, "O11": -1.44, "O12": -1.43}, "mean_basin_volumes_Å3": {"Sr": 16.2, "H": 1.3, "S": 3.5, "O": 16.5}}, "ground_state": {"method": "r²SCAN+rVV10", "program": "our DFT code", "energy_above_hull_meV_per_atom": 0, "magnetic_order": "none"}, "run_times": {"this_property": ["Our DFT code, r²SCAN+rVV10 single point with Bader charges (40 atoms, 96 k-points): 37 s on 16 vCPUs (AMD EPYC)."]}}